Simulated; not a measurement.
{"material": "amorphous SiO₂/largely crystalline HfO₂ with an oxide layer of 50% Ga and 50% Gd", "family": "dipole layers between amorphous silica and largely crystalline hafnia", "design": {"dopant": "Ga", "codopant": "Gd", "share": 50}, "added_cations_1e14_per_cm2": {"Ga": 3.63, "Gd": 3.63}, "method": "Learned potentials made this structure. NEP89 quenched the two films, and PET-MAD relaxed them, and then, with every mass set to 25 u, melted the middle of the stack at 5000 K, held it at 3200 K for 4.5 ps, cooled it to 1400 K in 9 ps and then to 100 K, and relaxed it. r²SCAN in VASP at 420 eV (PAW, Γ point, dipole correction) then relaxed it for up to 12 steps, towards 0.12 eV/Å. Atoms tagged 0 stayed where the potentials put them, and those tagged 2 moved as one body. A threshold shift is the vacuum step of a blank, which is the same stack with a layer of HfO₂, less this stack's. The learned potential is poor for open 4f shells, so it melted Y in place of Gd, and only the DFT relaxation tells the two apart. There Gd is trivalent, with its 4f electrons held in the core, so their levels are left out of the gap. Our DFT code has no PAW file of Eu, Gd or Yb with 4f in the core, so VASP calculated these cells. The undoped ones are our DFT code's.", "check_against_measurements": "This method missed its check: for six elements, differences between mean shifts were 0.32 V off, where 0.25 was allowed and predicting no change gives 0.44. That supports a large change's direction, and not its size. The other quantities are unchecked. No measured shift was compared for Ga. Measured with Gd alone, in other stacks: about −0.35 V from a cap of unknown dose, though +0.11 V without the gate's silicon overlayer (Caraveo-Frescas et al., Applied Physics Letters, 2012).", "limits": "There is no silicon channel, gate metal or fixed charge, and the layer was put at the interface by hand. The potentials have no explicit long-range electrostatics. PET-MAD's energies favour large dipoles more than r²SCAN's do, so it probably exaggerates differences between layers. The slab's free faces can set its gap. The melt's height is fixed by an assumed volume for each oxide, which the added thickness mostly repeats.", "note": "This is one small glass. Its step scatters from glass to glass by 0.6 to 1.2 V, depending on the layer, so only the mean of many is a prediction. A state's shares are of its weight inside VASP's PAW spheres, and another division would give other shares.", "zero_of_the_shifts": "The blank only adds HfO₂ to HfO₂, which should shift nothing, yet its vacuum step lies 0.26 ± 0.05 V from that of the stack with no layer, for an unknown cause. So the zero of these shifts is unsure by about that much, and those from the blank were mostly more negative than the measured ones. This layer's mean shift is negative from the blank and positive from the stack with no layer, so the calculation doesn't show which way it moves a threshold.", "threshold_shift_of_all_cells_V": {"mean": -0.247, "standard_error": 0.072, "cells": 127, "mean_from_the_stack_with_no_layer": 0.017}, "r2SCAN": {"vacuum_step_hafnia_less_silica_eV": -1.256, "slab_gap_eV": 3.57, "highest_filled_state_shares": {"O": 0.92, "Si": 0.0, "Hf": 0.02, "Ga": 0.01, "Gd": 0.04}, "lowest_empty_state_shares": {"O": 0.28, "Si": 0.03, "Hf": 0.45, "Ga": 0.15, "Gd": 0.09}, "threshold_shift_V": -0.206, "largest_force_left_eV_per_angstrom": 0.252, "dopants": {"Ga": {"effective_coordination_number": 3.77, "oxygen_bond_angstrom": 1.859, "share_of_its_oxygens_on_Si": 0.54, "share_of_its_oxygens_on_Hf": 0.15}, "Gd": {"effective_coordination_number": 4.43, "oxygen_bond_angstrom": 2.243, "share_of_its_oxygens_on_Si": 0.67, "share_of_its_oxygens_on_Hf": 0.07}}, "Si_O_Si_bridges": 40, "oxygens_on_one_Si": 16, "O_O_bonds": 0}, "structure_from_the_learned_potentials": {"cell_angstrom": [10.5, 10.5, 29.0], "elements": "O Si O O O O O O O O O O O Si Si Si O O Si Si O O O O Si Si O Si Si O Si O Si O O O O Si O Si Si O O O Si O O O O O Si O O O O O O O Si O Si O Si O O Si Si Si Si O O O Hf O O Hf Hf O O O O O O O O O O O O Hf O O O Hf O Hf O O O O O O Hf O Hf O O Hf Hf Hf O O Hf O O O Hf Hf O O O O Hf O Hf Hf O Hf O Hf O Hf O O Hf Hf O O O Hf O O O Hf Ga Gd O O O O O O Gd O O Ga O Gd O O Ga Ga O Gd", "tags": "01100111000100001100110111110001100100111000001010010110000111100011001111121122222111212221111211212221112211212222112211212122112221122211121211111111111111111111", "positions_angstrom": [[9.02, 7.674, 6.118], [8.88, 6.551, 15.633], [4.201, 6.358, 12.658], [6.569, 7.898, 8.728], [5.704, 0.952, 7.769], [1.97, 8.88, 18.158], [8.526, 7.024, 14.111], [1.938, 1.963, 9.84], [7.184, 9.766, 6.18], [5.627, 4.313, 5.552], [6.888, 3.154, 7.436], [10.288, 1.856, 11.352], [9.786, 10.264, 6.077], [10.114, 6.482, 6.456], [3.222, 9.884, 6.398], [6.782, 3.162, 5.808], [8.96, 4.83, 15.365], [9.055, 5.63, 11.948], [4.653, 4.762, 6.817], [9.652, 3.538, 6.092], [5.73, 6.174, 10.491], [0.959, 6.719, 10.63], [3.261, 10.345, 7.95], [5.854, 2.526, 9.875], [4.837, 7.139, 11.422], [2.351, 6.492, 9.917], [1.816, 9.797, 10.174], [10.062, 3.573, 15.086], [9.175, 4.836, 8.714], [6.327, 1.685, 5.318], [5.993, 0.391, 6.245], [6.901, 10.11, 9.98], [3.035, 9.335, 11.107], [0.166, 2.249, 5.951], [3.303, 5.57, 6.393], [9.384, 2.86, 13.733], [5.41, 5.811, 7.783], [2.508, 6.942, 6.81], [10.188, 4.074, 9.861], [6.263, 2.26, 11.44], [7.768, 8.819, 9.431], [2.224, 7.022, 8.402], [3.272, 8.268, 6.317], [9.987, 6.098, 8.048], [8.67, 9.215, 6.608], [1.891, 0.118, 5.776], [8.51, 8.186, 10.672], [4.352, 3.371, 7.654], [4.247, 10.238, 10.509], [10.084, 5.055, 5.645], [0.534, 0.724, 6.48], [0.935, 4.359, 14.792], [1.067, 7.062, 6.098], [3.19, 5.219, 10.332], [7.815, 2.516, 11.855], [8.748, 9.251, 8.23], [8.274, 3.358, 5.236], [9.363, 3.619, 7.675], [5.638, 2.512, 8.242], [10.428, 0.83, 19.296], [5.752, 9.993, 11.08], [5.373, 3.188, 12.42], [9.158, 1.682, 12.51], [4.597, 10.316, 5.678], [0.81, 0.624, 8.109], [6.348, 6.304, 8.983], [0.712, 2.916, 10.552], [3.377, 9.376, 14.325], [2.168, 0.381, 8.999], [7.698, 5.417, 8.978], [0.73, 6.927, 13.229], [5.956, 0.762, 12.073], [7.135, 7.507, 18.268], [7.561, 7.049, 16.396], [7.148, 8.895, 20.108], [1.952, 0.797, 23.331], [8.891, 10.047, 19.648], [3.683, 6.184, 19.972], [3.701, 7.196, 23.763], [3.701, 10.003, 23.704], [7.2, 10.005, 23.711], [7.203, 1.946, 23.762], [3.702, 4.754, 23.709], [5.95, 5.35, 14.378], [7.099, 3.636, 20.071], [4.602, 8.346, 14.609], [8.942, 4.8, 21.755], [3.466, 7.76, 10.597], [8.95, 7.522, 21.947], [8.951, 0.8, 23.334], [5.45, 10.048, 21.75], [2.023, 1.26, 18.1], [3.606, 3.64, 20.088], [5.482, 10.257, 19.545], [9.118, 6.151, 18.122], [1.952, 6.048, 23.336], [5.301, 3.673, 18.102], [0.384, 3.605, 19.895], [8.94, 10.049, 21.749], [3.69, 0.869, 19.97], [7.199, 4.756, 23.717], [5.45, 4.8, 21.754], [5.453, 0.799, 23.335], [5.224, 1.145, 17.998], [6.931, 2.446, 17.936], [0.221, 8.876, 20.09], [3.701, 1.944, 23.761], [0.202, 3.385, 22.235], [0.312, 2.452, 18.158], [1.967, 5.078, 19.61], [1.949, 4.796, 21.753], [7.211, 6.126, 19.773], [3.703, 8.634, 22.232], [1.952, 2.269, 21.944], [5.452, 7.521, 21.95], [1.949, 10.045, 21.748], [3.698, 2.31, 18.557], [8.906, 4.852, 19.603], [0.199, 10.004, 23.701], [0.202, 7.196, 23.761], [3.71, 8.888, 20.089], [5.438, 8.851, 18.135], [0.202, 8.633, 22.231], [5.325, 6.394, 18.068], [7.202, 3.39, 22.238], [5.461, 5.032, 19.626], [7.203, 7.198, 23.764], [3.702, 3.385, 22.235], [0.255, 6.141, 19.95], [3.691, 7.611, 18.514], [0.203, 1.945, 23.76], [8.95, 6.05, 23.338], [5.454, 2.272, 21.949], [2.025, 8.862, 15.04], [0.191, 7.485, 18.4], [5.453, 6.049, 23.339], [8.952, 2.273, 21.947], [0.2, 4.754, 23.706], [7.383, 0.814, 19.175], [1.9, 10.26, 19.564], [3.572, 3.456, 14.631], [1.952, 7.519, 21.946], [8.95, 8.749, 18.155], [7.201, 8.638, 22.235], [2.475, 4.328, 15.826], [5.178, 2.019, 14.603], [1.332, 3.908, 11.758], [2.179, 3.774, 17.658], [9.028, 0.145, 12.881], [8.859, 3.272, 18.249], [2.924, 9.345, 12.672], [10.323, 2.483, 16.218], [9.41, 8.251, 12.582], [6.784, 2.289, 15.999], [2.956, 6.097, 15.36], [1.406, 7.153, 14.926], [10.398, 7.086, 16.094], [3.452, 4.291, 12.412], [3.893, 0.362, 14.617], [5.667, 8.504, 11.766], [0.336, 5.579, 11.937], [4.678, 6.559, 14.6], [1.985, 6.419, 18.065], [7.746, 4.85, 13.393]]}, "structure_after_r2SCAN": {"cell_angstrom": [10.5, 10.5, 29.0], "elements": "O Si O O O O O O O O O O O Si Si Si O O Si Si O O O O Si Si O Si Si O Si O Si O O O O Si O Si Si O O O Si O O O O O Si O O O O O O O Si O Si O Si O O Si Si Si Si O O O Hf O O Hf Hf O O O O O O O O O O O O Hf O O O Hf O Hf O O O O O O Hf O Hf O O Hf Hf Hf O O Hf O O O Hf Hf O O O O Hf O Hf Hf O Hf O Hf O Hf O O Hf Hf O O O Hf O O O Hf Ga Gd O O O O O O Gd O O Ga O Gd O O Ga Ga O Gd", "tags": "01100111000100001100110111110001100100111000001010010110000111100011001111121122222111212221111211212221112211212222112211212122112221122211121211111111111111111111", "positions_angstrom": [[9.02, 7.674, 6.118], [8.491, 6.308, 15.581], [4.087, 6.492, 12.608], [6.569, 7.898, 8.728], [5.704, 0.952, 7.769], [1.346, 8.773, 17.704], [8.162, 6.797, 13.97], [2.034, 1.95, 9.788], [7.184, 9.766, 6.18], [5.627, 4.313, 5.552], [6.888, 3.154, 7.436], [10.408, 1.774, 11.25], [9.786, 10.264, 6.077], [10.114, 6.482, 6.456], [3.222, 9.884, 6.398], [6.782, 3.162, 5.808], [8.593, 4.635, 15.088], [8.958, 5.489, 11.739], [4.653, 4.762, 6.817], [9.652, 3.538, 6.092], [5.77, 6.188, 10.524], [1.002, 6.655, 10.593], [3.261, 10.345, 7.95], [5.717, 2.508, 9.848], [4.817, 7.173, 11.388], [2.392, 6.465, 9.892], [1.792, 9.789, 10.156], [9.739, 3.474, 14.768], [9.175, 4.836, 8.714], [6.327, 1.685, 5.318], [5.993, 0.391, 6.245], [6.875, 10.119, 9.982], [2.999, 9.304, 11.082], [0.166, 2.249, 5.951], [3.303, 5.57, 6.393], [9.136, 2.796, 13.401], [5.41, 5.811, 7.783], [2.508, 6.942, 6.81], [10.257, 4.055, 9.814], [6.292, 2.192, 11.326], [7.752, 8.832, 9.422], [2.224, 7.022, 8.402], [3.272, 8.268, 6.317], [9.987, 6.098, 8.048], [8.67, 9.215, 6.608], [1.891, 0.118, 5.776], [8.488, 8.164, 10.637], [4.352, 3.371, 7.654], [4.216, 10.241, 10.531], [10.084, 5.055, 5.645], [0.534, 0.724, 6.48], [0.581, 4.338, 14.551], [1.067, 7.062, 6.098], [3.298, 5.227, 10.264], [7.884, 2.265, 11.366], [8.748, 9.251, 8.23], [8.274, 3.358, 5.236], [9.363, 3.619, 7.675], [5.638, 2.512, 8.242], [9.845, 0.683, 18.799], [5.725, 9.99, 11.084], [5.582, 3.231, 12.334], [9.137, 1.573, 12.24], [4.597, 10.316, 5.678], [0.81, 0.624, 8.109], [6.348, 6.304, 8.983], [0.799, 2.902, 10.505], [3.249, 9.254, 14.305], [2.168, 0.381, 8.999], [7.698, 5.417, 8.978], [0.51, 6.907, 13.086], [5.885, 0.768, 12.085], [6.401, 7.545, 17.747], [6.991, 6.817, 16.057], [6.531, 8.79, 19.591], [1.367, 0.701, 22.797], [8.323, 9.904, 19.157], [3.119, 6.1, 19.455], [3.116, 7.1, 23.229], [3.116, 9.907, 23.17], [6.615, 9.909, 23.178], [6.618, 1.85, 23.228], [3.117, 4.657, 23.175], [5.491, 5.069, 14.139], [6.531, 3.586, 19.558], [4.483, 8.255, 14.68], [8.357, 4.704, 21.221], [3.494, 7.781, 10.501], [8.366, 7.425, 21.414], [8.366, 0.703, 22.8], [4.865, 9.952, 21.216], [1.488, 1.152, 17.679], [3.065, 3.565, 19.596], [4.887, 10.192, 19.075], [8.863, 5.829, 17.306], [1.367, 5.952, 22.802], [4.754, 3.598, 17.619], [-0.163, 3.523, 19.45], [8.356, 9.952, 21.216], [3.138, 0.786, 19.503], [6.614, 4.66, 23.183], [4.866, 4.704, 21.221], [4.868, 0.702, 22.801], [4.711, 1.092, 17.566], [6.433, 2.36, 17.641], [-0.364, 8.788, 19.601], [3.116, 1.848, 23.228], [-0.383, 3.288, 21.702], [-0.21, 2.327, 17.758], [1.406, 4.98, 19.125], [1.364, 4.699, 21.219], [6.724, 6.029, 19.047], [3.118, 8.537, 21.699], [1.367, 2.173, 21.41], [4.867, 7.425, 21.416], [1.364, 9.948, 21.214], [3.155, 2.214, 18.093], [8.405, 4.79, 19.037], [-0.386, 9.907, 23.167], [-0.382, 7.1, 23.228], [3.103, 8.807, 19.577], [4.779, 8.825, 17.633], [-0.383, 8.537, 21.698], [4.686, 6.337, 17.533], [6.617, 3.293, 21.705], [4.893, 4.962, 19.09], [6.618, 7.101, 23.23], [3.117, 3.288, 21.701], [-0.376, 6.05, 19.422], [3.07, 7.529, 18.005], [-0.382, 1.848, 23.227], [8.365, 5.954, 22.805], [4.869, 2.175, 21.416], [1.895, 8.722, 14.993], [-0.328, 7.421, 17.908], [4.868, 5.953, 22.806], [8.367, 2.176, 21.414], [-0.384, 4.658, 23.173], [6.822, 0.698, 18.794], [1.331, 10.164, 19.089], [3.283, 3.248, 14.445], [1.367, 7.422, 21.412], [8.34, 8.526, 17.724], [6.616, 8.542, 21.702], [2.145, 4.206, 15.506], [5.012, 1.892, 14.388], [1.401, 3.901, 11.695], [1.664, 3.679, 17.312], [8.983, 0.063, 12.701], [8.364, 3.141, 17.858], [2.885, 9.223, 12.643], [9.97, 2.32, 15.836], [9.19, 8.188, 12.638], [6.603, 2.129, 15.753], [2.691, 5.97, 15.136], [1.146, 7.067, 14.773], [9.991, 7.184, 15.73], [3.587, 4.355, 12.399], [3.719, 0.239, 14.606], [5.67, 8.513, 11.772], [0.247, 5.503, 11.814], [4.528, 6.471, 14.633], [1.421, 6.315, 17.593], [7.47, 4.804, 13.098]]}, "run_times": ["melt and quench of 2 cells with the learned potential PET-MAD, 64 runs (164 atoms): 2,057 to 6,006 s each on 4 vCPUs (AMD EPYC, Intel Xeon).", "r²SCAN relaxation in VASP, 128 runs (164 atoms): 803 to 10,857 s each on 16 vCPUs (AMD EPYC, Intel Xeon).", "HSE06 single point in VASP, 4 runs (164 atoms): 1,574 to 2,315 s each on 16 vCPUs (AMD EPYC, Intel Xeon)."]}